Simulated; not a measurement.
{"conductor": "Cu (fcc)", "space_group": "Fm-3m (225)", "shape": "a free-standing (111) film", "atoms_in_the_bare_cut's_repeat": "Cu3", "cover_on_the_upper_face": "H", "nominal_thickness_nm_at_r²SCAN's_lattice": 0.62, "series": ["The (111) films of Cu (fcc), with H on the upper face", "Covers on the 0.62 nm (111) film of Cu (fcc)"], "about": "The ballistic conductance counts the channels that are open along the current, with the atoms at rest. It's the most that this perfect periodic structure could pass, with ideal contacts, and isn't a resistivity: a real line conducts far less once it's longer than a mean free path, and roughness can scatter its surface's states most.", "method": "Plane-wave PAW DFT in VASP, in r²SCAN, PBEsol and RPBE, at 450 eV, with the datasets H and Cu, about 13 Å of vacuum and no dipole correction. The structure is r²SCAN's, and in PBEsol and RPBE it's scaled evenly to that method's own bulk volume, without being relaxed again. The self-consistent run, which gives the work function, has a Gaussian smearing of 0.06 eV, and k-points that span 96 Å or more. In its fixed potential we took the bands and their slopes at 2028 k-points in r²SCAN, on a mesh that is 4 times as fine near the Fermi level. Our own script then continued each level linearly across its cell of that mesh, found the chemical potential at 300 K, and averaged the number of open channels over the electrons' energies. The bulk's values are calculated likewise, along the same direction. The nominal thickness is that of a layer that holds the conductor's atoms at the bulk's mean volume for an atom. The adsorption energy is over the bare film and half of a molecule of H2, at 0 K and with no zero-point energy, so a negative one binds. 1 fΩ m² is 10⁻¹⁵ Ω m², and one quantum is 77.5 µS.", "structure_found_by": "It's a flat cut through the crystal. It keeps r²SCAN's bulk lattice along its plane, in the shortest repeat. PBEsol relaxed all its atoms, both as cut and from a shaken start with no symmetry. The shaken one ended no lower, to within 4 meV, so r²SCAN then relaxed the other. Longer repeats and other packings weren't searched, so it needn't be the lowest form, and a real film might reconstruct or break up. One H atom in each 2 of those repeats was then set on the upper face at 6 places in turn, and the whole film was shaken and relaxed in PBEsol. Those ended up to 0.01 eV apart, and r²SCAN relaxed the lowest, in any symmetry that it nearly had and that cost it no energy. Other coverages, other orders and starts beneath the face weren't tried. The cover has one atom in every 2 repeats of the bare film, or 9.0 per nm². It's perfectly ordered, so it changes the bands but scatters nothing. Its atoms lie 2.5 Å apart, in rows that are 4.4 Å apart and run at 60° to [10-1] and 30° to [1-21]. r²SCAN's relaxation has 0.1 eV of smearing, and k-points that span 40 Å or more. With those it also tried a start with parallel moments and one with mixed signs. No moment of 0.1 μB stayed that lowers the cell by 3 meV, so the final runs start with no spin.", "tests": "Our sums gave free electrons' exact conductance within 1% in one, two and three dimensions, but they can miscount at a node or a small gap, usually upwards, unless the mesh there is very fine. Several metals' bulk conductances are within about 1% of those that a second code, our DFT code, gave by another method, and CoSi's and CuAl2's within 3%. A finer mesh moved most tested bulks' by at most about 1%. In seven films, of Cu, Ru, Mo, NiAl, MoP, CoSi and NbAs, a cutoff of 600 eV, 5 Å more vacuum, denser k-points or a finer mesh for the bands moved r²SCAN's conductance by at most 1.1%, its excess energy by 0.4% and its work function by 0.03 eV (0.7%). ", "lab_check": "The conductance hasn't been checked against measurements. The work functions missed our check, on 24 clean faces of ten elements, in films of 1.5 nm or more, against Derry, Kern and Worth's recommended values (as arXiv:1902.07811 quotes them). On average r²SCAN's were 0.28 eV (5.9%) off, PBEsol's 0.20 eV (4.2%) and RPBE's 0.41 eV (8.7%), mostly too low, where our mark was 5%. Their changes between faces were 38 to 43% off, against a mark of 35%, though about 89% had the right sign.", "results": {"r²SCAN": {"ballistic_conductance_along": {"[10-1]": {"in_quanta_of_2e2_over_h_per_nm_of_width": 5.0, "per_area_of_the_cross_section_per_fOhm_m2": 0.626, "the_bulk's_per_fOhm_m2": 1.17, "over_the_bulk's": 0.533, "over_the_bare_film's": 0.478, "quanta_with_the_chemical_potential_shifted_by_eV": {"-0.2": 6.23, "-0.1": 5.58, "+0.1": 5.13, "+0.2": 5.77}, "conductivity_over_the_bulk's_if_all_states_had_one_lifetime": 0.394}, "[1-21]": {"in_quanta_of_2e2_over_h_per_nm_of_width": 5.97, "per_area_of_the_cross_section_per_fOhm_m2": 0.748, "the_bulk's_per_fOhm_m2": 1.13, "over_the_bulk's": 0.662, "over_the_bare_film's": 0.623, "quanta_with_the_chemical_potential_shifted_by_eV": {"-0.2": 7.72, "-0.1": 6.8, "+0.1": 6.08, "+0.2": 6.56}, "conductivity_over_the_bulk's_if_all_states_had_one_lifetime": 0.482}}, "density_of_states_at_the_chemical_potential_per_eV_and_atom_of_the_conductor": 0.236, "the_bulk's_density_of_states": 0.282, "mean_of_the_two_faces'_work_functions_eV": 4.83, "adsorption_energy_eV_per_atom": -0.27}, "PBEsol": {"lengths_scaled_by": 0.9966, "ballistic_conductance_along": {"[10-1]": {"in_quanta_of_2e2_over_h_per_nm_of_width": 5.14, "per_area_of_the_cross_section_per_fOhm_m2": 0.645, "the_bulk's_per_fOhm_m2": 1.18, "over_the_bulk's": 0.545, "over_the_bare_film's": 0.487, "quanta_with_the_chemical_potential_shifted_by_eV": {"-0.2": 6.35, "-0.1": 5.73, "+0.1": 5.53, "+0.2": 6.22}, "conductivity_over_the_bulk's_if_all_states_had_one_lifetime": 0.407}, "[1-21]": {"in_quanta_of_2e2_over_h_per_nm_of_width": 6.04, "per_area_of_the_cross_section_per_fOhm_m2": 0.758, "the_bulk's_per_fOhm_m2": 1.14, "over_the_bulk's": 0.666, "over_the_bare_film's": 0.624, "quanta_with_the_chemical_potential_shifted_by_eV": {"-0.2": 7.8, "-0.1": 6.96, "+0.1": 6.32, "+0.2": 6.84}, "conductivity_over_the_bulk's_if_all_states_had_one_lifetime": 0.491}}, "density_of_states_at_the_chemical_potential_per_eV_and_atom_of_the_conductor": 0.25, "the_bulk's_density_of_states": 0.295, "mean_of_the_two_faces'_work_functions_eV": 4.89, "adsorption_energy_eV_per_atom": -0.37}, "RPBE": {"lengths_scaled_by": 1.0272, "ballistic_conductance_along": {"[10-1]": {"in_quanta_of_2e2_over_h_per_nm_of_width": 5.12, "per_area_of_the_cross_section_per_fOhm_m2": 0.624, "the_bulk's_per_fOhm_m2": 1.12, "over_the_bulk's": 0.558, "over_the_bare_film's": 0.512, "quanta_with_the_chemical_potential_shifted_by_eV": {"-0.2": 5.99, "-0.1": 5.53, "+0.1": 4.93, "+0.2": 5.65}, "conductivity_over_the_bulk's_if_all_states_had_one_lifetime": 0.406}, "[1-21]": {"in_quanta_of_2e2_over_h_per_nm_of_width": 6.05, "per_area_of_the_cross_section_per_fOhm_m2": 0.737, "the_bulk's_per_fOhm_m2": 1.07, "over_the_bulk's": 0.687, "over_the_bare_film's": 0.655, "quanta_with_the_chemical_potential_shifted_by_eV": {"-0.2": 7.38, "-0.1": 6.62, "+0.1": 5.85, "+0.2": 6.5}, "conductivity_over_the_bulk's_if_all_states_had_one_lifetime": 0.492}}, "density_of_states_at_the_chemical_potential_per_eV_and_atom_of_the_conductor": 0.284, "the_bulk's_density_of_states": 0.309, "mean_of_the_two_faces'_work_functions_eV": 4.61, "adsorption_energy_eV_per_atom": -0.04}}, "agreement_on_the_conductance_per_area": {"[10-1]": {"range_across_methods_as_percent_of_their_mean": 3, "it_is": "below the bulk's in every method"}, "[1-21]": {"range_across_methods_as_percent_of_their_mean": 3, "it_is": "below the bulk's in every method"}}, "inside_the_film": {"about": "In r²SCAN. The shares of the conductance along [10-1] weigh each state by its projections on the atoms' spheres, which favour d orbitals.", "layers": 3, "spacings_of_the_top_layers_in_the_bulk_and_here_A": [[2.064, 2.085], [2.064, 2.041]], "the_cover": {"atoms_per_nm2": 9.0, "height_over_the_conductor's_highest_atom_A": 0.85, "bonds_within_1.25_times_its_shortest_A": {"Cu": [1.7, 1.7, 1.74]}, "percent_of_the_conductance": 1.9}, "percent_of_the_conductance_by_layer_from_the_top": [["Cu2", 33.0], ["Cu2", 30.9], ["Cu2", 34.2]]}, "structure_in_r²SCAN": {"repeat_A": [[3.7926, 2.1896, 0.0], [-1.2642, 2.1896, 0.0]], "currents'_directions": {"[10-1]": [1.0, 0.0, 0.0], "[1-21]": [0.0, -1.0, 0.0]}, "atoms_A": [["Cu", 2.68, 1.482, 7.521], ["Cu", 1.401, 0.743, 9.525], ["Cu", 0.101, -0.007, 11.697], ["Cu", 3.933, 3.665, 7.521], ["Cu", 2.663, 2.932, 9.6], ["Cu", 1.368, 2.184, 11.598], ["H", 0.108, 1.457, 12.551]]}, "run_times": ["r²SCAN relaxation of a bulk crystal, in VASP (1 atoms): 18 s on 16 vCPUs (AMD EPYC).", "r²SCAN bands of a bulk crystal, in VASP (1 atoms): 175 s on 16 vCPUs (AMD EPYC).", "PBEsol relaxation of a bulk crystal, in VASP, 2 runs (1 atoms): 5 to 10 s each on 16 vCPUs (AMD EPYC).", "PBEsol bands of a bulk crystal, in VASP (1 atoms): 83 s on 16 vCPUs (AMD EPYC).", "RPBE relaxation of a bulk crystal, in VASP, 2 runs (1 atoms): 6 to 14 s each on 16 vCPUs (AMD EPYC).", "RPBE bands of a bulk crystal, in VASP (1 atoms): 78 s on 16 vCPUs (AMD EPYC).", "PBEsol relaxation of a film, in VASP, 9 runs (3 to 7 atoms): 18 to 511 s each on 16 vCPUs (AMD EPYC, Intel Xeon).", "r²SCAN relaxation of a film, in VASP, 2 runs (3 to 7 atoms): 55 to 336 s each on 16 vCPUs (AMD EPYC).", "r²SCAN single point of a film, in VASP, 5 runs (3 to 7 atoms): 50 to 209 s each on 16 vCPUs (AMD EPYC, Intel Xeon).", "r²SCAN bands of a film, in VASP, 2 runs (3 to 7 atoms): 885 to 2,571 s each on 16 vCPUs (AMD EPYC).", "r²SCAN single point of a bulk crystal, in VASP (1 atoms): 161 s on 16 vCPUs (AMD EPYC).", "PBEsol bands of a film, in VASP, 2 runs (3 to 7 atoms): 287 to 1,333 s each on 16 vCPUs (AMD EPYC, Intel Xeon).", "PBEsol single point of a bulk crystal, in VASP (1 atoms): 61 s on 16 vCPUs (AMD EPYC).", "RPBE bands of a film, in VASP, 2 runs (3 to 7 atoms): 272 to 1,424 s each on 16 vCPUs (AMD EPYC).", "RPBE single point of a bulk crystal, in VASP (1 atoms): 91 s on 16 vCPUs (AMD EPYC).", "r²SCAN relaxation of a molecule, in VASP, 2 runs (2 atoms): 26 to 31 s each on 16 vCPUs (AMD EPYC).", "r²SCAN single point of a molecule, in VASP (2 atoms): 12 s on 16 vCPUs (AMD EPYC).", "PBEsol single point of a film, in VASP (3 atoms): 69 s on 16 vCPUs (AMD EPYC).", "PBEsol relaxation of a molecule, in VASP, 2 runs (2 atoms): 6 to 11 s each on 16 vCPUs (AMD EPYC, Intel Xeon).", "PBEsol single point of a molecule, in VASP (2 atoms): 7 s on 16 vCPUs (AMD EPYC).", "RPBE single point of a film, in VASP (3 atoms): 85 s on 16 vCPUs (AMD EPYC).", "RPBE relaxation of a molecule, in VASP, 2 runs (2 atoms): 6 to 25 s each on 16 vCPUs (AMD EPYC).", "RPBE single point of a molecule, in VASP (2 atoms): 8 s on 16 vCPUs (AMD EPYC)."]}